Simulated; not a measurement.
{"formula": "K2Cu3CoF12", "space_group": "P-1", "property": "magnetic ground state among collinear orders", "method": {"name": "r²SCAN+U (U = 3 eV on Cu and 2.3 eV on Co)", "program": "dft", "known_error": "On oxides and halides with a U in our tests, it told rightly whether a magnet has a net moment or is an antiferromagnet in 158 of 184, missed measured ordered moments by 0.3 μB on average, and gave an order to 10 of 11 that really have none. Its competing phases and elements may have used any of our builds. Put on one zero, their energies agreed within 0.13 meV per atom in nine of ten, but about one magnetic run in fifty ended in another state."}, "notes": ["The moments are spins alone, and a site's is that within a sphere whose radius is about 0.4 of its atom's shortest bond.", "A label such as Cu2 counts that element's sites, in the structure's order.", "In our tests on five chlorides and bromides, the gap in r²SCAN with a U was up to 1.5 eV too narrow. We have tested no fluoride, whose gap may be several eV too narrow.", "Where Cu is beyond divalent, the gap and the moments can be false: r²SCAN with a U gave both to LaCuO₃, whose films are paramagnetic metals (Wang et al., arXiv:2504.07369, 2025).", "With a U, an order of the d orbitals can distort a crystal far more than it really does."], "caution": "Some of these results are doubtful; see the notes after them.", "values": {"magnetic_order": "ferrimagnetic", "kind_of_order_is_decided_in_this_method": false, "net_moment_μB_per_formula_unit": 2.0, "magnetisation_T": 0.094, "site_moments_μB": {"Cu2": -0.82, "Cu3": 0.77, "Cu1": -1.2, "Co": 3.04, "F2": -0.05, "F5": 0.18, "F6": 0.03, "F4": -0.07, "F3": -0.14}}, "structure": {"cell": {"a": 6.493, "b": 7.033, "c": 7.063, "alpha": 61.76, "beta": 88.72, "gamma": 63.61}, "sites": [["K", "2i", 0.3925, 0.6806, 0.686], ["Cu", "1a", 0, 0, 0], ["Cu", "1c", 0, 0.5, 0], ["Cu", "1d", 0.5, 0, 0], ["Co", "1g", 0, 0.5, 0.5], ["F", "2i", 0.0484, 0.3542, 0.3098], ["F", "2i", 0.1086, 0.1539, 0.7483], ["F", "2i", 0.1459, 0.7078, 0.9914], ["F", "2i", 0.2894, 0.8981, 0.1695], ["F", "2i", 0.3016, 0.4333, 0.5342], ["F", "2i", 0.3671, 0.2769, 0.029]], "relaxed_in": "r²SCAN+U (U = 3 eV on Cu and 2.3 eV on Co)", "starting_structure": "a calculated one from the Alexandria database"}, "ground_state": {"method": "r²SCAN+U", "program": "dft", "energy_above_hull_meV_per_atom": 1}, "notes_on_the_results": {"notes": ["By their coarse meshes of k-points, the list's energies can be several meV off.", "The runs in the list of orders had another structure, spin state or filling of the orbitals than the ground state, so their energies don't measure the coupling of its spins.", "The crystal's relaxation moved far from the starting structure.", "The crystal's relaxation began in space group R-3m with 18 atoms in the primitive cell, and didn't keep that symmetry.", "The magnetic order is undecided, since the order that was lowest in rougher runs has no final run on this structure. The values are for the lowest that has one. Spins are opposed in all of the Cu1–Cu3 pairs at 3.25 Å and in none of the Cu1–Cu2 pairs at 3.52 Å.", "This is the lowest state found from 31 collinear starts. The list's distances and energies, per Cu or Co atom, are from rougher runs with fewer k-points, on one structure from earlier in the search, far from the final one. With the two compared states relaxed and with the full k-points, this state lies 26 meV per Cu or Co atom below parallel spins. The order that is lowest in the list ends 111 meV per Cu or Co atom above this one. It seems to lack the change of structure that this one has. So that difference may be no coupling of the spins, and the pattern of the opposed spins is in doubt. The list leaves out further states, from −108 up.", "Parallel spins gain 129 meV per Cu or Co atom by a distortion that changes the crystal's symmetry, to which an opposed order led, and the comparison allows for that.", "The electrons with a U may settle in several states, and this is the lowest that a search found in this cell. The orbitals with a U have less symmetry than the starting structure, and the atoms were free to follow."]}}